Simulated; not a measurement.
{"material": "amorphous SiO₂/largely crystalline HfO₂ with an oxide layer of 50% Al and 50% Ti, at 3.6×10¹⁴ cations/cm²", "family": "thinner and thicker dipole layers between amorphous silica and largely crystalline hafnia", "design": {"dopant": "Al", "codopant": "Ti", "share": 50, "cations": 4}, "added_cations_1e14_per_cm2": {"Al": 1.81, "Ti": 1.81}, "method": "Learned potentials made this structure. NEP89 quenched the two films, and PET-MAD relaxed them, and then, with every mass set to 25 u, melted the middle of the stack at 5000 K, held it at 3200 K for 4.5 ps, cooled it to 1400 K in 9 ps and then to 100 K, and relaxed it. r²SCAN at 500 eV (PAW, Γ point, dipole correction) then relaxed it for up to 12 steps, towards 0.12 eV/Å. Atoms tagged 0 stayed where the potentials put them, and those tagged 2 moved as one body. The undoped stacks' and crystalline oxides' values were calculated beforehand in the DFT code, with the same PAW files. A threshold shift is the vacuum step of a blank, which is the same stack with a layer of HfO₂, less this stack's. The blank's layer has as many cations as this one. What HSE06 adds to the blank is taken from a blank with eight. No cell was tested for whether bonds still join the silica to the hafnia.", "check_against_measurements": "At this dose the method failed its check. With La, Al and Y, mean shifts from the blank were 0.165 V off, where predicting no shift gives 0.166, though the three came out in the measured order. From the stack with no layer, which wasn't the check's zero, they were 0.05 V off. The measured values were interpolated or scaled from other doses, and the other elements and quantities are unchecked at this one. Measured with Al alone, in other stacks: +40 mV for each 10¹⁴/cm² (Suarez-Segovia et al., IEEE Electron Device Letters), and +0.12 V for 0.56 nm of its oxide (Zheng et al., IEEE Transactions on Electron Devices, 2022). Measured with Ti alone, in other stacks: about +0.25 V for 1 nm of its oxide (Maeng et al., Applied Physics Letters 96, 082905, 2010).", "limits": "There is no silicon channel, gate metal or fixed charge, and the layer was put at the interface by hand. The potentials have no explicit long-range electrostatics. PET-MAD's energies favour large dipoles more than r²SCAN's do, so it probably exaggerates differences between layers. The slab's free faces can set its gap. The melt's height is fixed by an assumed volume for each oxide, which the added thickness mostly repeats.", "note": "This is one small glass. Its step scatters from glass to glass by 0.6 to 1.2 V, depending on the layer, so only the mean of many is a prediction. A state's shares are as the DFT code divides it among the atoms, and another division would give other shares.", "zero_of_the_shifts": "The blank only adds HfO₂ to HfO₂, which should shift nothing, yet its vacuum step lies 0.21 ± 0.05 V from that of the stack with no layer, for an unknown cause. So the zero of these shifts is unsure by about that much, and those from the blank were mostly more negative than the measured ones.", "threshold_shift_of_all_cells_V": {"mean": 0.027, "standard_error": 0.071, "cells": 127, "mean_from_the_stack_with_no_layer": 0.244}, "r2SCAN": {"vacuum_step_hafnia_less_silica_eV": -2.017, "slab_gap_eV": 3.986, "highest_filled_state_shares": {"O": 0.95, "Si": 0.01, "Hf": 0.03, "Al": 0.0, "Ti": 0.01}, "lowest_empty_state_shares": {"O": 0.4, "Si": 0.0, "Hf": 0.59, "Al": 0.0, "Ti": 0.01}, "threshold_shift_V": 0.315, "largest_force_left_eV_per_angstrom": 0.065, "dopants": {"Al": {"effective_coordination_number": 3.92, "oxygen_bond_angstrom": 1.785, "share_of_its_oxygens_on_Si": 0.38, "share_of_its_oxygens_on_Hf": 0.75}, "Ti": {"effective_coordination_number": 4.01, "oxygen_bond_angstrom": 1.826, "share_of_its_oxygens_on_Si": 0.44, "share_of_its_oxygens_on_Hf": 0.67}}, "Si_O_Si_bridges": 41, "oxygens_on_one_Si": 14, "O_O_bonds": 0}, "structure_from_the_learned_potentials": {"cell_angstrom": [10.5, 10.5, 27.0], "elements": "O Si Si O O Si Si O O Si O O Si O O O O O Si O O O O O O O O O Si O O Si O O O Si Si O O O Si O O O Si O O Si O O Si Si Si O Si O O O O Si O O Si Si Si O Si Si O O O O O O Hf O Hf Hf O O O O Hf Hf O Hf O O O O O O Hf Hf O O Hf Hf O O Hf O O Hf Hf O O O O Hf Hf O O Hf O O Hf O O O O O Hf O O Hf O Hf O Hf O O O O Hf O O O Hf O O O O Hf O O O Al O Ti O O O Ti Al", "tags": "01110100000101101000111101010101000000001111011110100011100101011101100111221122212122111222121122112212222111121121112212121211122222121122112111111111111", "positions_angstrom": [[0.079, 10.281, 7.412], [7.342, 2.045, 13.582], [7.587, 5.352, 9.894], [1.412, 3.412, 9.48], [1.404, 2.57, 7.208], [6.826, 3.432, 8.812], [5.028, 10.358, 6.776], [2.867, 2.865, 5.098], [10.083, 4.404, 7.432], [9.795, 4.608, 5.82], [2.537, 8.238, 8.18], [8.274, 3.91, 9.45], [1.362, 2.436, 5.586], [10.148, 10.194, 11.955], [5.274, 0.314, 10.982], [9.0, 10.304, 5.253], [8.088, 6.68, 9.122], [5.268, 10.115, 8.355], [1.043, 3.939, 8.008], [8.203, 4.44, 5.469], [8.721, 9.149, 8.849], [7.587, 6.637, 14.062], [0.802, 3.342, 13.92], [0.883, 9.241, 9.842], [4.459, 1.349, 6.472], [10.396, 0.617, 14.272], [0.972, 0.906, 5.196], [4.023, 8.685, 10.479], [0.024, 10.211, 5.774], [2.043, 4.302, 11.531], [4.045, 9.175, 6.243], [5.357, 1.924, 11.071], [6.815, 3.069, 7.252], [0.403, 8.743, 5.253], [2.076, 5.134, 7.613], [9.358, 0.05, 8.464], [3.682, 5.298, 7.835], [0.218, 3.483, 5.06], [10.279, 6.094, 5.37], [7.656, 1.917, 5.133], [3.266, 7.429, 17.169], [1.57, 1.316, 11.032], [7.633, 5.611, 11.472], [3.834, 2.562, 10.924], [0.621, 7.326, 5.993], [3.607, 5.42, 9.508], [7.574, 0.436, 13.589], [5.245, 9.591, 9.91], [6.512, 8.624, 10.086], [2.228, 7.192, 5.782], [0.458, 0.123, 10.683], [4.264, 2.882, 5.944], [7.805, 0.562, 5.998], [8.265, 0.832, 7.543], [10.193, 2.258, 14.27], [6.139, 2.291, 9.698], [6.154, 4.899, 9.17], [6.435, 10.212, 5.994], [4.238, 3.925, 7.201], [2.418, 5.695, 10.578], [4.31, 6.599, 7.081], [1.239, 6.585, 9.875], [3.308, 7.849, 6.791], [2.222, 2.78, 10.757], [1.124, 7.915, 8.886], [9.918, 0.908, 9.68], [7.058, 3.302, 5.681], [8.015, 8.13, 9.845], [2.786, 6.478, 11.968], [5.545, 3.432, 5.064], [0.199, 7.421, 7.578], [8.879, 2.624, 13.336], [4.888, 5.591, 16.196], [7.025, 2.833, 15.007], [4.13, 3.807, 20.415], [0.248, 3.81, 21.889], [0.396, 9.284, 17.856], [5.915, 8.992, 17.729], [5.546, 5.562, 19.932], [3.016, 5.557, 20.127], [2.69, 0.306, 21.937], [4.879, 7.777, 13.401], [6.794, 2.056, 21.515], [1.542, 5.288, 13.521], [8.267, 5.557, 20.127], [6.795, 9.056, 21.515], [3.977, 2.061, 16.463], [1.533, 0.673, 17.575], [2.327, 9.277, 12.706], [7.939, 7.305, 21.939], [5.499, 3.81, 21.887], [5.543, 2.06, 19.93], [8.235, 3.936, 16.251], [1.545, 9.054, 21.516], [2.197, 8.528, 17.599], [9.555, 3.905, 18.19], [1.545, 5.556, 21.517], [4.131, 7.307, 20.416], [7.018, 8.404, 15.924], [10.26, 8.834, 16.06], [1.544, 2.056, 21.515], [0.249, 0.31, 21.888], [6.188, 2.372, 12.418], [9.382, 3.807, 20.415], [9.381, 7.308, 20.415], [0.248, 7.311, 21.891], [0.294, 2.061, 19.931], [9.863, 5.547, 16.018], [3.019, 4.568, 14.62], [0.412, 5.51, 17.721], [6.007, 5.563, 17.914], [3.017, 9.056, 20.127], [4.448, 3.931, 18.28], [5.776, 7.066, 14.984], [7.94, 0.306, 21.938], [7.413, 5.77, 16.372], [0.164, 2.094, 17.768], [8.765, 8.033, 11.254], [2.689, 7.304, 21.94], [3.016, 2.059, 20.126], [9.984, 7.316, 18.187], [8.266, 9.058, 20.127], [1.199, 9.105, 14.38], [2.691, 3.806, 21.94], [9.625, 0.377, 18.304], [9.38, 0.308, 20.414], [4.252, 0.144, 18.162], [5.584, 1.929, 17.796], [2.527, 10.078, 15.394], [4.13, 0.308, 20.414], [5.498, 0.311, 21.888], [0.296, 5.561, 19.932], [8.267, 2.058, 20.125], [5.498, 7.31, 21.89], [8.814, 7.42, 15.635], [0.295, 9.06, 19.931], [9.358, 8.442, 13.845], [6.852, 7.363, 18.314], [6.795, 5.556, 21.516], [5.545, 9.06, 19.932], [2.358, 6.05, 17.025], [6.705, 0.342, 17.547], [7.941, 3.806, 21.939], [3.314, 4.111, 16.47], [4.326, 7.14, 18.376], [1.531, 3.655, 17.395], [9.767, 2.505, 15.91], [3.09, 0.473, 16.776], [10.184, 5.833, 12.82], [3.585, 8.185, 12.183], [1.575, 7.152, 14.405], [6.908, 3.563, 17.692], [4.439, 8.196, 16.241], [8.707, 6.724, 12.536], [9.113, 10.159, 13.336]]}, "structure_after_r2SCAN": {"cell_angstrom": [10.5, 10.5, 27.0], "elements": "O Si Si O O Si Si O O Si O O Si O O O O O Si O O O O O O O O O Si O O Si O O O Si Si O O O Si O O O Si O O Si O O Si Si Si O Si O O O O Si O O Si Si Si O Si Si O O O O O O Hf O Hf Hf O O O O Hf Hf O Hf O O O O O O Hf Hf O O Hf Hf O O Hf O O Hf Hf O O O O Hf Hf O O Hf O O Hf O O O O O Hf O O Hf O Hf O Hf O O O O Hf O O O Hf O O O O Hf O O O Al O Ti O O O Ti Al", "tags": "01110100000101101000111101010101000000001111011110100011100101011101100111221122212122111222121122112212222111121121112212121211122222121122112111111111111", "positions_angstrom": [[0.079, 10.281, 7.412], [7.2, 2.196, 13.454], [7.434, 5.418, 9.868], [1.315, 3.406, 9.486], [1.404, 2.57, 7.208], [6.758, 3.46, 8.797], [5.028, 10.358, 6.776], [2.867, 2.865, 5.098], [10.083, 4.404, 7.432], [9.795, 4.608, 5.82], [2.537, 8.238, 8.18], [8.162, 3.973, 9.495], [1.362, 2.436, 5.586], [10.263, 10.113, 12.097], [5.151, 0.363, 10.96], [9.0, 10.304, 5.253], [7.93, 6.72, 9.054], [5.268, 10.115, 8.355], [1.043, 3.939, 8.008], [8.203, 4.44, 5.469], [8.722, 9.12, 8.748], [7.402, 6.713, 14.038], [0.649, 3.464, 13.869], [0.892, 9.239, 9.852], [4.459, 1.349, 6.472], [10.174, 0.786, 14.235], [0.972, 0.906, 5.196], [4.045, 8.65, 10.405], [0.024, 10.211, 5.774], [1.954, 4.34, 11.514], [4.045, 9.175, 6.243], [5.241, 1.974, 10.989], [6.815, 3.069, 7.252], [0.403, 8.743, 5.253], [2.076, 5.134, 7.613], [9.358, 0.05, 8.464], [3.682, 5.298, 7.835], [0.218, 3.483, 5.06], [10.279, 6.094, 5.37], [7.656, 1.917, 5.133], [2.992, 7.62, 17.044], [1.497, 1.339, 11.059], [7.417, 5.753, 11.431], [3.732, 2.612, 10.856], [0.621, 7.326, 5.993], [3.573, 5.431, 9.512], [7.433, 0.586, 13.45], [5.241, 9.626, 9.907], [6.574, 8.776, 10.171], [2.228, 7.192, 5.782], [0.456, 0.08, 10.737], [4.264, 2.882, 5.944], [7.805, 0.562, 5.998], [8.265, 0.832, 7.543], [10.0, 2.422, 14.193], [6.034, 2.3, 9.62], [6.039, 4.916, 9.106], [6.435, 10.212, 5.994], [4.238, 3.925, 7.201], [2.374, 5.709, 10.556], [4.31, 6.599, 7.081], [1.198, 6.587, 9.851], [3.308, 7.849, 6.791], [2.124, 2.808, 10.762], [1.117, 7.92, 8.873], [9.832, 0.813, 9.783], [7.058, 3.302, 5.681], [8.007, 8.16, 9.792], [2.696, 6.527, 11.935], [5.545, 3.432, 5.064], [0.199, 7.421, 7.578], [8.73, 2.773, 13.203], [4.649, 5.73, 16.128], [6.853, 3.0, 14.856], [3.82, 3.986, 20.303], [-0.062, 3.989, 21.777], [0.13, 9.471, 17.715], [5.629, 9.138, 17.627], [5.236, 5.741, 19.82], [2.706, 5.736, 20.015], [2.38, 0.485, 21.826], [4.811, 7.875, 13.306], [6.484, 2.235, 21.403], [1.374, 5.437, 13.43], [7.957, 5.736, 20.015], [6.485, 9.235, 21.404], [3.71, 2.244, 16.353], [1.252, 0.863, 17.408], [2.33, 9.41, 12.579], [7.629, 7.485, 21.827], [5.189, 3.989, 21.775], [5.233, 2.239, 19.818], [7.982, 4.116, 16.146], [1.235, 9.234, 21.405], [1.947, 8.738, 17.484], [9.265, 4.081, 18.08], [1.235, 5.735, 21.406], [3.822, 7.486, 20.304], [6.792, 8.558, 15.864], [10.076, 8.991, 15.915], [1.235, 2.235, 21.403], [-0.061, 0.489, 21.777], [6.057, 2.506, 12.299], [9.072, 3.986, 20.303], [9.071, 7.488, 20.304], [-0.062, 7.491, 21.779], [-0.016, 2.24, 19.82], [9.629, 5.696, 15.91], [2.818, 4.751, 14.553], [0.143, 5.677, 17.617], [5.749, 5.708, 17.836], [2.707, 9.235, 20.015], [4.172, 4.099, 18.192], [5.603, 7.171, 14.935], [7.63, 0.485, 21.826], [7.178, 5.946, 16.339], [-0.11, 2.269, 17.665], [8.851, 8.029, 11.144], [2.38, 7.483, 21.828], [2.706, 2.238, 20.014], [9.679, 7.497, 18.029], [7.956, 9.237, 20.015], [1.046, 9.298, 14.141], [2.381, 3.985, 21.829], [9.356, 0.555, 18.186], [9.07, 0.487, 20.302], [3.95, 0.331, 18.048], [5.308, 2.08, 17.694], [2.308, 10.267, 15.234], [3.82, 0.487, 20.302], [5.188, 0.49, 21.776], [-0.014, 5.741, 19.821], [7.957, 2.237, 20.013], [5.188, 7.489, 21.779], [8.599, 7.583, 15.596], [-0.015, 9.239, 19.819], [9.065, 8.548, 13.775], [6.551, 7.526, 18.24], [6.485, 5.735, 21.405], [5.235, 9.239, 19.82], [2.084, 6.239, 16.923], [6.426, 0.497, 17.495], [7.631, 3.985, 21.828], [3.05, 4.282, 16.405], [4.03, 7.335, 18.269], [1.26, 3.841, 17.327], [9.524, 2.7, 15.808], [2.821, 0.654, 16.635], [9.976, 5.885, 12.8], [3.523, 8.234, 12.1], [1.387, 7.338, 14.24], [6.627, 3.701, 17.558], [4.188, 8.334, 16.116], [8.538, 6.826, 12.504], [8.954, 10.271, 13.297]]}, "run_times": ["melt and quench of 2 cells with the learned potential PET-MAD, 64 runs (155 atoms): 1,878 to 4,129 s each on 4 vCPUs (AMD EPYC, Intel Xeon).", "r²SCAN relaxation, 128 runs (155 atoms): 105 to 705 s each on 16 vCPUs (AMD EPYC, Intel Xeon).", "HSE06 single point, 4 runs (155 atoms): 358 to 824 s each on 16 vCPUs (AMD EPYC, Intel Xeon)."]}